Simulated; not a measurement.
{"formula": "RbTl4Cl5", "space_group": "Immm", "property": "lattice thermal conductivity", "of": {"temperature_K": 300}, "method": {"name": "harmonic phonons by finite displacements in r²SCAN+rVV10", "program": "Our DFT code for the forces and phonopy 4.13 for the interpolation, with our own scripts for the force constants and sums", "known_error": "In our tests of r²SCAN, 11 of 136 crystals with a measured structure had an imaginary mode, and in 7 crystals whose lowest mode was at 20i to 73i cm⁻¹, VASP's lay within 9 cm⁻¹ of it."}, "notes": ["Wavevectors q are in the reciprocal axes of the conventional cell.", "The vibrations are calculated without spin–orbit coupling, which can shift them with such heavy atoms.", "The remaining notes are on the crystal's structure and ground state.", "Without spin–orbit coupling, the gap in r²SCAN+rVV10 of a halide of Tl or Pb is typically about 10% too narrow.", "With spin–orbit coupling a gap in r²SCAN+rVV10 is usually too narrow, so it needn't be nearer the real one than the gap without."], "values": {"conductivity_W_per_m_K": null}, "structure": {"cell": {"a": 4.528, "b": 6.393, "c": 22.6}, "sites": [["Rb", "2a", 0, 0, 0], ["Tl", "4i", 0, 0, 0.2016], ["Tl", "4i", 0, 0, 0.3995], ["Cl", "2d", 0.5, 0, 0.5], ["Cl", "4j", 0.5, 0, 0.1026], ["Cl", "4j", 0.5, 0, 0.3013]], "relaxed_in": "r²SCAN+rVV10", "starting_structure": "a calculated one from the Alexandria database"}, "ground_state": {"method": "r²SCAN+rVV10", "program": "our DFT code", "energy_above_hull_meV_per_atom": 32, "magnetic_order": "none"}, "notes_on_the_results": {"notes": ["No conductivity was calculated, since the Boltzmann equation needs every phonon to be real.", "There are imaginary modes at 2 of the 5 wavevectors that were calculated. The lowest calculated mode is 20i cm⁻¹ at the zone-boundary point q = (0, 0, 1). It has 60% of its kinetic energy on Cl and 40% on Tl, and moves the atoms mostly along b. Cl moves furthest. So the crystal would probably distort at 0 K, unless zero-point motion prevents it. Heat can make such a structure stable, which harmonic phonons can't show."]}, "run_times": {"this_property": ["Our DFT code, r²SCAN+rVV10 single point (10 atoms, 72 k-points): 16 s on 4 vCPUs (Intel Xeon).", "Our DFT code, r²SCAN+rVV10 single point, 48 runs: from 5 s (10 atoms, 72 k-points) to 34 s (20 atoms, 36 k-points) on 16 vCPUs, summing to 14 min.", "Our DFT code, r²SCAN DFPT permittivity and Born charges with their ground state (10 atoms, 48 k-points, further k-points of its own for the field's response): 33 s on 16 vCPUs (Intel Xeon).", "phonopy, phonon spectrum and thermal properties from given force constants (10 atoms): 4 s on 4 vCPUs (AMD EPYC).", "phonopy, phonon density of states from given force constants (10 atoms): 3 s on 4 vCPUs (AMD EPYC).", "Together these used 3.8 vCPU-hours."]}}